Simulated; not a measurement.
{"formula": "C18H18N8NiO2", "space_group": "P-1", "property": "relaxed structure and formation energy", "method": {"name": "r²SCAN+rVV10", "program": "dft", "known_error": "On molecular and organic crystals with hydrogen in our tests, none with a Hubbard U, it put 14 formation energies 0.1 eV per atom below their measured enthalpies, and made volumes 5% too small, on average. Its competing phases and elements may have used any of our builds. Put on one zero, their energies agreed within 0.13 meV per atom in nine of ten, but about one magnetic run in fifty ended in another state."}, "notes": ["The hull is built from a list of measured and predicted phases of these elements, in the same method. Most of those were relaxed by a learned potential and then loosely by DFT, which in a few left the potential's cell as it was.", "In our tests the cohesive energies of 22 transition metals missed by 0.4 eV per atom on average, and a compound carries its elements' errors in proportion.", "The formation energy leaves out zero-point energy, which matters with so much hydrogen.", "The cohesive energy is relative to free atoms, and not to free molecules.", "An organic compound can lie far above the hull and still keep, since its bonds change only over high barriers.", "The groups are judged by their atoms' distances, and leave out bonds to metals.", "A label such as C1 counts that element's sites, in the structure's order.", "The formation energy is relative to ferromagnetic fcc Ni, graphite, O₂ molecules, N₂ molecules and H₂ molecules.", "Our list of phases has no other structure of this formula, so none was compared.", "Without a U, the gap in r²SCAN+rVV10 of a compound with moments on an open d shell can be several times too narrow.", "r²SCAN+rVV10 can choose the wrong magnetic order, or give one to a crystal that really has none."], "caution": "Some of these results are doubtful; see the notes after them.", "structure": {"cell": {"a": 7.985, "b": 8.918, "c": 8.279, "alpha": 105.8, "beta": 105.05, "gamma": 116.96}, "sites": [["Ni", "1a", 0, 0, 0], ["C", "2i", 0.0915, 0.3723, 0.3148], ["C", "2i", 0.1036, 0.9134, 0.3378], ["C", "2i", 0.1125, 0.7157, 0.8555], ["C", "2i", 0.2746, 0.4181, 0.2718], ["C", "2i", 0.3287, 0.923, 0.5841], ["C", "2i", 0.3944, 0.5035, 0.8132], ["C", "2i", 0.3833, 0.3568, 0.6864], ["C", "2i", 0.4265, 0.3162, 0.1059], ["C", "2i", 0.4497, 0.6033, 0.3565], ["O", "2i", 0.1913, 0.9065, 0.9693], ["N", "2i", 0.0375, 0.9649, 0.2381], ["N", "2i", 0.1507, 0.8392, 0.4398], ["N", "2i", 0.2643, 0.2765, 0.1472], ["N", "2i", 0.4811, 0.9803, 0.7152], ["H", "2i", 0.0665, 0.2743, 0.3759], ["H", "2i", 0.1266, 0.5018, 0.4187], ["H", "2i", 0.0892, 0.6362, 0.9376], ["H", "2i", 0.2283, 0.7145, 0.8088], ["H", "2i", 0.2466, 0.2138, 0.6231], ["H", "2i", 0.2686, 0.4782, 0.8527], ["H", "2i", 0.3089, 0.9528, 0.0898], ["H", "2i", 0.4539, 0.7142, 0.4567], ["H", "2i", 0.4076, 0.1978, 0.0015]], "relaxed_in": "r²SCAN+rVV10", "before_relaxation": {"source": "a measured one from the Crystallography Open Database", "space_group": "P-1", "cell": {"a": 8.15, "b": 8.76, "c": 8.92, "alpha": 100.84, "beta": 110.59, "gamma": 115.36}, "sites": [["Ni", "1a", 0, 0, 0], ["C", "2i", 0.0577, 0.3491, 0.2713], ["C", "2i", 0.0891, 0.905, 0.3316], ["C", "2i", 0.1389, 0.7356, 0.8988], ["C", "2i", 0.2468, 0.4061, 0.2512], ["C", "2i", 0.3059, 0.9063, 0.5759], ["C", "2i", 0.4113, 0.497, 0.7904], ["C", "2i", 0.4117, 0.3672, 0.6798], ["C", "2i", 0.4155, 0.3274, 0.1227], ["C", "2i", 0.4168, 0.5852, 0.34], ["O", "2i", 0.203, 0.9176, 0.9969], ["N", "2i", 0.0361, 0.9547, 0.2252], ["N", "2i", 0.1242, 0.8312, 0.4421], ["N", "2i", 0.2472, 0.2759, 0.1426], ["N", "2i", 0.4562, 0.9562, 0.6949], ["H", "2i", 0.0422, 0.2608, 0.3249], ["H", "2i", 0.0771, 0.4562, 0.3495], ["H", "2i", 0.1151, 0.661, 0.9657], ["H", "2i", 0.2477, 0.7388, 0.8755], ["H", "2i", 0.2961, 0.2472, 0.6183], ["H", "2i", 0.2966, 0.4674, 0.8068], ["H", "2i", 0.3029, 0.9586, 0.0933], ["H", "2i", 0.4143, 0.6738, 0.4136], ["H", "2i", 0.4151, 0.2392, 0.0456]]}}, "values": {"formation_energy_eV_per_atom": -0.067, "energy_above_hull_meV_per_atom": 233, "cohesive_energy_eV_per_atom": 4.96, "band_gap_eV": 2.96, "gap_is_direct": false, "least_direct_gap_eV": 3.0, "density_g_per_cm3": 1.6, "volume_Å3_per_atom": 9.62, "magnetic_order": "ferromagnetic", "kind_of_order_is_decided_in_this_method": false, "net_moment_μB_per_formula_unit": 2.0, "covalent_groups_of_non_metals_per_formula_unit": {"C7H9NO": 2, "C2N3": 2}, "dimensions_of_bonding": 0, "is_polar": false, "nearest_neighbours_Å": {"O–H": 0.99, "C–H": 1.08, "C–N": 1.17, "Ni–N": 2.05}, "neighbours": {"Ni": "4 N (2 at 2.05 and 2 at 2.08 Å) and 2 O at 2.08 Å [NiN₄O₂ octahedron]", "C1": "2 H at 1.09 Å (108° apart) and 2 C at 1.50 and 1.52 Å (C–C–C 114°)", "C2 and C5": "2 N at 1.17 to 1.29 Å (172 to 173° apart)", "C3": "2 H at 1.09 and 1.10 Å (109° apart), 1 O at 1.42 Å and 1 C at 1.52 Å (O–C–C 110°)", "C4": "1 N at 1.35 Å and 2 C at 1.39 and 1.50 Å", "C6, C7 and C9": "1 H at 1.08 Å and 2 C at 1.38 to 1.39 Å (C–C–C 119 to 120°)", "C8": "1 H at 1.08 Å, 1 N at 1.34 Å and 1 C at 1.38 Å (N–C–C 123°)", "O": "1 H at 0.99 Å, 1 C at 1.42 Å and 1 Ni at 2.08 Å (C–O–Ni 124°)", "N1": "1 C at 1.17 Å and 1 Ni at 2.05 Å (C–N–Ni 149°)", "N2": "2 C at 1.29 Å (125° apart)", "N3": "2 C at 1.34 and 1.35 Å (119° apart) and 1 Ni at 2.08 Å", "N4": "1 C at 1.17 Å", "H1, H2, H3, H4, H5, H6, H8 and H9": "1 C at 1.08 to 1.10 Å", "H7": "1 O at 0.99 Å, facing 1 N at 1.71 Å (O–H···N 174°)"}, "lowest_mixture_of_other_formulas": [{"formula": "C", "share_of_atoms": 0.33}, {"formula": "NH3", "space_group": "P2_13", "share_of_atoms": 0.255, "formation_energy_eV_per_atom": -0.365, "structure_is_from": "the Materials Project"}, {"formula": "NH4CH2O2N", "space_group": "Ibam", "share_of_atoms": 0.234, "formation_energy_eV_per_atom": -0.731, "structure_is_from": "the Materials Project"}, {"formula": "C3H6N6", "space_group": "P2_1/c", "share_of_atoms": 0.16, "formation_energy_eV_per_atom": -0.23}, {"formula": "Ni", "share_of_atoms": 0.021}], "energy_above_that_mixture_meV_per_atom": 233}, "measured": ["Measured at 298 K: a = 8.150 Å, b = 8.760 Å, c = 8.920 Å, α = 100.84°, β = 110.59° and γ = 115.36° (Kong et al., Acta Crystallographica E, 2009; COD 2224221). The relaxed volume is 8.4% smaller. In the measured cell, the relaxed fractional coordinates put the farthest atom 0.55 Å from its measured place.", "Measured: volume 10.50 Å³/atom (298 K, diffraction)."], "notes_on_the_results": {"notes": ["DFT reaches this structure both by itself and after a learned potential has taken the relaxation's first steps. No distortion of lower symmetry was looked for, except any that an order of spins or orbitals brings, so the crystal may be unstable against one.", "Its volume ends 8% smaller and its cell's c ends 7% shorter than in the measured structure from which it began. The calculation leaves out thermal and zero-point expansion.", "The strongest bonds, judged by their lengths, form separate NiC₁₈O₂N₈H₁₈ groups, and the shortest contact between those is N–H at 1.71 Å. Between atoms other than H it is O–N at 2.70 Å.", "The magnetic order is undecided, since the lowest states are too close to rank with confidence. The spins lie 8.0 Å or more apart and hardly couple, so they would be paramagnetic at all but the lowest temperatures.", "The band gap is indirect, from the zone-boundary point k = (0.5, −0.5, 0) to the zone-boundary point k = (−0.5, 0.5, 0.5). Both edges of the gap belong to the majority spin. The least direct gap within one spin lies at the zone-boundary point k = (−0.5, 0.5, 0.5). Here k is in the reciprocal axes of the conventional cell."]}, "run_times": {"relaxation_and_ground_state": ["The learned potential PET-OMat, first guess at the structure, which DFT may not use (47 atoms): 25 s on 4 vCPUs (Intel Xeon).", "r²SCAN+rVV10 single point, 23 runs: from 8 s (94 atoms, 8 k-points, spin-polarised, light settings) to 2.6 min (47 atoms, 120 k-points, spin-polarised) on 16 vCPUs, summing to 11 min.", "r²SCAN+rVV10 relaxation, 9 runs (spin-polarised): from 14 s (47 atoms, 18 k-points, 2 steps) to 3.9 min (94 atoms, 12 k-points, 19 steps) on 16 vCPUs (Intel Xeon), summing to 12 min.", "r²SCAN+rVV10 single point with band energies, 3 runs (47 atoms, 120 k-points, spin-polarised): from 60 s (bands at 125 k-points) to 85 s (bands at 62 k-points) on 16 vCPUs (Intel Xeon), summing to 3.4 min.", "Together these used 7.1 vCPU-hours."]}}